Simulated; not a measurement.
{"formula": "Sc11Nb3O24", "space_group": "P1", "property": "point defect", "of": {"defect": "Cl on O's site", "site": ["O", "1a", 0.4027, 0.3687, 0.5769]}, "method": {"name": "HSE06 supercell at one k-point, with the atoms held where r²SCAN left them after a search in PBEsol, and corrected for its size", "program": "VASP 6.6.1, with our DFT code for the band gap and the permittivities, and pydefect 0.10.1 for the correction"}, "notes": ["Charges from +1 to −1 were calculated, in a supercell of 228 atoms whose images lie 9.3 Å apart. There, at one mean-value k-point, away from Γ, VASP relaxed 13 defect structures with PBEsol, and then, with r²SCAN, the best at each charge that the defect held. A relaxation stops, often at its first step in the second functional, once it is predicted to gain under 4 meV more in the first or 8 meV in the second, and that gain is counted. One that runs out of steps may have up to 50 meV left. The size correction (after Kumagai and Oba) uses a static permittivity of 24 to 32 by axis. Of three sites it is on the one that is lowest at a charge of +1, by 0.33 and 0.69 eV in PBEsol. Its other charges were started only there, and on another site its levels may differ. Of the 48 sites that O has, only three were calculated.", "Only the nearest neighbours are listed, so longer bonds may be left out.", "In such a compound of Nb, HSE06's gap may be too wide as well as too narrow, and the levels' depths err with it.", "The remaining notes are on the crystal's structure and ground state.", "In a wide-gap oxide of Ti, V, Nb, Ta, Mo or W, the gap in r²SCAN is typically 0 to 15% below the measured edge of absorption, by our tests."], "caution": "Some of these results are doubtful; see the notes after them.", "structure": {"cell": {"a": 6.071, "b": 6.115, "c": 23.563, "alpha": 92.93, "beta": 92.93, "gamma": 99.26}, "sites": [["Sc", "1a", 0, 0, 0], ["Sc", "1a", 0.0055, 0.8263, 0.1546], ["Sc", "1a", 0.0232, 0.6618, 0.3032], ["Sc", "1a", 0.0427, 0.3941, 0.5692], ["Sc", "1a", 0.0479, 0.1536, 0.8674], ["Sc", "1a", 0.2276, 0.7498, 0.687], ["Sc", "1a", 0.234, 0.5146, 0.9823], ["Sc", "1a", 0.2733, 0.8998, 0.5533], ["Sc", "1a", 0.2733, 0.4138, 0.1175], ["Sc", "1a", 0.3013, 0.6387, 0.8267], ["Sc", "1a", 0.477, 0.0064, 0.9364], ["Sc", "1a", 0.4869, 0.7766, 0.2312], ["Sc", "1a", 0.5118, 0.5088, 0.4986], ["Sc", "1a", 0.5145, 0.1569, 0.8043], ["Sc", "1a", 0.5517, 0.6571, 0.3664], ["Sc", "1a", 0.7315, 0.2608, 0.1857], ["Sc", "1a", 0.7381, 0.0229, 0.4815], ["Sc", "1a", 0.7719, 0.4114, 0.0548], ["Sc", "1a", 0.8048, 0.1451, 0.326], ["Sc", "1a", 0.8108, 0.91, 0.6149], ["Sc", "1a", 0.9805, 0.5099, 0.4354], ["Sc", "1a", 0.9827, 0.2716, 0.7312], ["Nb", "1a", 0.2561, 0.2452, 0.2491], ["Nb", "1a", 0.2724, 0.0849, 0.404], ["Nb", "1a", 0.5113, 0.3189, 0.6517], ["Nb", "1a", 0.5437, 0.8928, 0.0755], ["Nb", "1a", 0.7535, 0.7491, 0.7492], ["Nb", "1a", 0.7675, 0.5817, 0.9041], ["O", "1a", 0.0245, 0.6197, 0.7584], ["O", "1a", 0.0499, 0.5076, 0.8791], ["O", "1a", 0.0536, 0.7042, 0.608], ["O", "1a", 0.0845, 0.3039, 0.0453], ["O", "1a", 0.1282, 0.1694, 0.172], ["O", "1a", 0.1532, 0.1177, 0.3217], ["O", "1a", 0.1628, 0.7614, 0.3865], ["O", "1a", 0.1593, 0.8335, 0.2342], ["O", "1a", 0.1938, 0.6028, 0.5061], ["O", "1a", 0.2252, 0.2024, 0.946], ["O", "1a", 0.2327, 0.407, 0.6796], ["O", "1a", 0.2357, 0.3003, 0.7982], ["O", "1a", 0.2945, 0.865, 0.0103], ["O", "1a", 0.2966, 0.9541, 0.8564], ["O", "1a", 0.3054, 0.7625, 0.1238], ["O", "1a", 0.3386, 0.536, 0.2941], ["O", "1a", 0.3734, 0.4078, 0.4135], ["O", "1a", 0.388, 0.0683, 0.4811], ["O", "1a", 0.4028, 0.0089, 0.6422], ["O", "1a", 0.4027, 0.3687, 0.5769], ["O", "1a", 0.4438, 0.8414, 0.7572], ["O", "1a", 0.4663, 0.6496, 0.9218], ["O", "1a", 0.4731, 0.4564, 0.1962], ["O", "1a", 0.4883, 0.555, 0.0481], ["O", "1a", 0.5304, 0.1952, 0.1043], ["O", "1a", 0.5327, 0.1291, 0.2585], ["O", "1a", 0.5559, 0.0115, 0.3788], ["O", "1a", 0.5919, 0.8156, 0.5481], ["O", "1a", 0.6299, 0.6677, 0.6707], ["O", "1a", 0.6456, 0.3273, 0.7331], ["O", "1a", 0.6525, 0.6142, 0.822], ["O", "1a", 0.6539, 0.2591, 0.8876], ["O", "1a", 0.6823, 0.0989, 0.0081], ["O", "1a", 0.6976, 0.9175, 0.1693], ["O", "1a", 0.7291, 0.71, 0.446], ["O", "1a", 0.7413, 0.8057, 0.296], ["O", "1a", 0.791, 0.3635, 0.505], ["O", "1a", 0.8019, 0.4606, 0.3561], ["O", "1a", 0.8102, 0.2613, 0.632], ["O", "1a", 0.8316, 0.0376, 0.7946], ["O", "1a", 0.852, 0.8461, 0.0719], ["O", "1a", 0.8632, 0.9067, 0.9145], ["O", "1a", 0.8897, 0.568, 0.9808], ["O", "1a", 0.9134, 0.488, 0.1365], ["O", "1a", 0.9455, 0.3479, 0.2563], ["O", "1a", 0.9725, 0.1528, 0.421], ["O", "1a", 0.9734, 0.9499, 0.6994], ["O", "1a", 0.998, 0.0534, 0.5482]], "relaxed_in": "r²SCAN", "starting_structure": "a calculated one from the Materials Project"}, "values": {"host_band_gap_eV": 4.52, "stable_charges": null, "transition_levels": [{"charges": "+1/0", "above_valence_band_eV": null, "below_conduction_band_eV": null}]}, "ground_state": {"method": "r²SCAN", "program": "our DFT code", "energy_above_hull_meV_per_atom": 12, "magnetic_order": "none"}, "notes_on_the_results": {"notes": ["VASP then ran HSE06 on three of the defect's structures and on the perfect cell, with the atoms held. Those are the states that were stable in r²SCAN or might become so, and the hybrid hasn't tested any other charge. The valence-band top is the perfect cell's highest level, moved by r²SCAN's step from its k-point to the true top, and the gap of 4.5 eV is HSE06's by our DFT code.", "The study in r²SCAN has these doubts. An electron traps itself beside it by 0.82 eV, and in the perfect crystal by 0.71 eV, so the defect hardly binds it, and the energy and levels at a charge of 0 aren't counted. The hybrid ran only on its structures, so a level beside a charge of 0 isn't settled here either.", "As the Fermi level rises through the gap, the defect's charge seems to go from +1 to 0. (+1/0) isn't settled, and came out 3.68 eV above the valence-band top and 0.84 eV below the conduction-band bottom. No negative state was found to be stable in the gap (but no starting structure put a second electron into the first one's distortion).", "Counting from the valence-band top, the study from r²SCAN's energies, in the same gap, has (+1/0) at 3.70 eV. That study's energy at a charge of 0 isn't plain r²SCAN's, whose self-interaction tends to spread a carrier. The trapped electron's energy is taken from its orbital, as calculated in the same structure without that carrier. Not all of that study's levels are settled.", "At a charge of +1, it has 1 Nb at 2.41 Å, 3 Sc at 2.43 to 2.76 Å and 6 O at 2.75 to 2.90 Å, where O had 1 Nb at 1.91 Å, 3 Sc at 2.16 to 2.87 Å and 6 O at 2.66 to 2.98 Å. At a charge of 0, with one unpaired electron and 89% of the atoms' spin on one Nb, it has 3 Sc at 2.42 to 2.76 Å, 1 Nb at 2.42 Å and 7 O at 2.76 to 2.95 Å, where O had 1 Nb at 1.91 Å, 3 Sc at 2.16 to 2.87 Å and 7 O at 2.66 to 2.98 Å.", "With self-interaction taken out, the study in r²SCAN traps an electron 0.82 eV from the conduction-band bottom, at a charge of 0. Methods can differ by half an eV or more on such a carrier, even on one structure.", "At a charge of −1 the extra electrons spread widely from each of the search's usual starting structures that settled in PBEsol, whose conduction band lies too low. A DX centre isn't ruled out.", "Another form of this crystal is 4 meV per atom lower, so this one may be unstable to a distortion that this supercell can't hold."], "on_the_method": {"known_error": "Twenty donors' levels were 0.13 eV from measured ones on average, but the eight deeper than 0.1 eV were 0.3 off and the worst 1.2."}}, "run_times": {"this_property": ["Our DFT code, r²SCAN single point (76 atoms, 16 k-points): 23 s on 16 vCPUs (AMD EPYC).", "Our DFT code, HSE06 single point with band energies (76 atoms, 9 k-points, bands at 4 k-points): 12 min on 32 vCPUs (AMD EPYC).", "Our DFT code, r²SCAN single point with band energies (76 atoms, 30 k-points, bands at 4 k-points): 50 s on 16 vCPUs (AMD EPYC).", "Our DFT code, r²SCAN DFPT Γ-point phonons, permittivity and Born charges with their ground state (76 atoms, 16 k-points, further k-points of its own for the field's response): 90 min on 16 vCPUs (AMD EPYC).", "pydefect, finite-size charge corrections, 19 runs: 3 to 9 s each on 4 vCPUs, summing to 88 s.", "Its runs, timed or not, include those on the perfect crystal, and the semilocal search for the defect's structures."]}}